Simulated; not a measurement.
{"formula": "Rb4ScSbCl12", "space_group": "P4/mmm", "property": "refractive index and optical absorption", "method": {"name": "r²SCAN+rVV10 by independent particles, moved to HSE06's gap, without excitons, local fields, phonons or spin–orbit coupling", "program": "dft", "known_error": "In our tests on 54 crystals with direct gaps over 1.2 eV, it missed the refractive index measured below the gap by 3% on average, while Abbe numbers were about a quarter too high, and absorption near the edge was often only half the measured."}, "notes": ["If p, d or f levels of Sb form a band edge, spin–orbit coupling mixes them, which can brighten a weak or forbidden transition, though not one that parity forbids, and can shrink the spread between polarisations.", "The onsets share the error of HSE06's gap. In our tests on 31 oxides and halides of Zn, Cd, Ga, In, Ge, Sn or Sb, HSE06's gap was nearly always narrower than the measured one, by 0.55 eV on average.", "The remaining notes are on the crystal's structure and ground state.", "The gap of a halide in r²SCAN+rVV10 is typically 25 to 35% too narrow, by our tests."], "structure": {"cell": {"a": 7.112, "c": 9.903}, "sites": [["Rb", "4i", 0, 0.5, 0.2247], ["Sc", "1a", 0, 0, 0], ["Sb", "1d", 0.5, 0.5, 0.5], ["Cl", "2g", 0, 0, 0.252], ["Cl", "2h", 0.5, 0.5, 0.259], ["Cl", "4j", 0.2466, 0.2466, 0], ["Cl", "4k", 0.262, 0.262, 0.5]], "relaxed_in": "r²SCAN+rVV10", "starting_structure": "a guess, made by putting other elements into another crystal's structure, and relaxing or resizing it with learned potentials"}, "values": {"refractive_index_at_long_wavelengths": 1.78, "electronic_permittivity": 3.18, "refractive_index_at_589_nm": 1.86, "refractive_index_at_589_nm_by_polarisation": {"across c": 1.85, "along c": 1.88}, "birefringence_at_long_wavelengths": 0.018, "birefringence_at_589_nm": 0.037, "abbe_number": null, "onset_of_direct_absorption_at_1_per_μm_eV": 2.43, "onset_above_band_gap_eV": 0.27, "onset_of_direct_absorption_at_10_per_μm_eV": 2.86, "direct_absorption_at_589_nm_per_μm": 0, "efficiency_of_an_ideal_solar_cell_0.5_μm_thick_by_direct_absorption_percent": 10.9}, "ground_state": {"method": "r²SCAN+rVV10", "program": "dft", "energy_above_hull_meV_per_atom": 0, "magnetic_order": "none"}, "notes_on_the_results": {"notes": ["Every transition is moved up by 0.82 eV, which makes the least direct gap 2.16 eV, as in HSE06. That is also its band gap. The calculated cell is nearly 4 copies of a smaller one, whose bands it folds together, so the least direct gap here may be an indirect gap of that smaller cell.", "The transition across r²SCAN+rVV10's least direct gap, at Γ in this cell's folded zone, is forbidden or nearly so: its Kane energy 2|p|²/m is under 0.01 eV. No transition at that point up to 3.0 eV higher has a mean Kane energy of 1 eV.", "Some polarisation reaches 1 per μm at 2.40 eV, and at 2.57 eV all of them do, a spread of 0.16 eV. By axis, it is first reached at 2.40 eV across c and 2.57 eV along c. In between, the strongest absorption falls back to 1.8 per μm, at 2.57 eV.", "Up to 9 eV, the mean ε₂, smoothed by 0.1 eV, has peaks of 1.2 at 2.9 eV, 0.61 at 4.3 eV, 2.1 at 6.2 eV and 5.7 at 7.5 eV.", "The mean index rises by 0.1051 from 656 to 486 nm, for an Abbe number of 8.2, which doesn't count, since the crystal absorbs at or near those wavelengths.", "Sunlight (AM1.5G) offers 11.4 mA/cm² above the band gap of 2.16 eV, of which a film 500 nm thick on a mirror, with no reflection at its front, absorbs 6.4. With only the radiative loss of a perfect absorber with that gap, a film's efficiency would be 10.9%."]}, "run_times": {"this_property": ["HSE06 single point (18 atoms, 32 k-points): 19 s on 32 vCPUs (Intel Xeon).", "r²SCAN+rVV10 single point with independent-particle optics (18 atoms, 36 k-points, 18-point k-mesh for the optics, 167 bands, k·p interpolation between the k-points): 1.7 min on 4 vCPUs (Intel Xeon).", "r²SCAN+rVV10 single point with independent-particle optics (18 atoms, 36 k-points, 1 k-point for the optics, 33 empty bands): 50 s on 4 vCPUs (Intel Xeon).", "Together these used 20 vCPU-minutes."]}}